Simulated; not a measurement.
{"formula": "Cs2TaSBr5", "space_group": "I4mm", "property": "relaxed structure and formation energy", "method": {"name": "r²SCAN+rVV10", "program": "dft"}, "notes": ["A learned potential took the relaxation's first steps, and DFT finished it. No distortion of lower symmetry was looked for, except any that an order of spins or orbitals brings, so the crystal may be unstable against one.", "The values with spin–orbit coupling rest on a further run, with no atom moved. All the others leave it out.", "The hull is built from a list of measured and predicted phases of these elements, in the same method. Most of those were relaxed by a learned potential and then loosely by DFT, which in a few left the potential's cell as it was.", "In our tests the cohesive energies of 22 transition metals missed by 0.4 eV per atom on average, and a compound carries its elements' errors in proportion.", "A label such as Br1 counts that element's sites, in the structure's order.", "The formation energy is relative to bcc Cs, bcc Ta, orthorhombic S₈ and solid Br₂.", "Our list of phases has no other structure of this formula, so none was compared.", "The gap of a halide in r²SCAN+rVV10 is typically 25 to 35% too narrow, by our tests."], "structure": {"cell": {"a": 7.419, "c": 10.867}, "sites": [["Cs", "4b", 0, 0.5, 0], ["Ta", "2a", 0, 0, 0.2256], ["S", "2a", 0, 0, 0.0237], ["Br", "2a", 0, 0, 0.4817], ["Br", "8c", 0.243, 0.243, 0.2513]], "relaxed_in": "r²SCAN+rVV10", "before_relaxation": {"source": "a guess, made by putting other elements into another crystal's structure, and relaxing or resizing it with learned potentials", "space_group": "I4mm", "cell": {"a": 7.492, "c": 11.065}, "sites": [["Cs", "4b", 0, 0.5, 0], ["Ta", "2a", 0, 0, 0.2248], ["S", "2a", 0, 0, 0.0262], ["Br", "2a", 0, 0, 0.478], ["Br", "8c", 0.2408, 0.2408, 0.2498]]}}, "values": {"formation_energy_eV_per_atom": -1.575, "energy_above_hull_meV_per_atom": 0, "cohesive_energy_eV_per_atom": 3.84, "band_gap_eV": 2.06, "gap_is_direct": false, "least_direct_gap_eV": 2.11, "density_g_per_cm3": 4.88, "volume_Å3_per_atom": 33.23, "magnetic_order": "none", "formation_energy_with_spin_orbit_eV_per_atom": -1.572, "band_gap_with_spin_orbit_eV": 1.97, "least_direct_gap_with_spin_orbit_eV": 2.02, "dimensions_of_bonding": 3, "is_polar": true, "nearest_neighbours_Å": {"Ta–S": 2.19, "Ta–Br": 2.56, "Cs–Br": 3.71}, "neighbours": {"Cs": "10 Br (2 at 3.71, 4 at 3.77 and 4 at 3.79 Å) and 2 S at 3.72 Å [CsBr₁₀S₂ cuboctahedron]", "Ta": "1 S at 2.19 Å and 5 Br (4 at 2.56 and 1 at 2.78 Å) [TaSBr₅ octahedron, uneven bonds, angles 84 to 96°]", "S": "1 Ta at 2.19 Å and 4 Cs at 3.72 Å", "Br1": "1 Ta at 2.78 Å and 4 Cs at 3.71 Å", "Br2": "1 Ta at 2.56 Å and 4 Cs (2 at 3.77 and 2 at 3.79 Å)"}, "lowest_mixture_of_other_formulas": [{"formula": "CsTaBr6", "space_group": "C2/c", "share_of_atoms": 0.533, "formation_energy_eV_per_atom": -1.37, "structure_is_by_analogy": true}, {"formula": "CsBr", "space_group": "Pm-3m", "share_of_atoms": 0.311, "formation_energy_eV_per_atom": -2.06, "structure_is_from": "the Materials Project"}, {"formula": "TaS3", "space_group": "P2_1/m", "share_of_atoms": 0.089, "formation_energy_eV_per_atom": -0.964, "structure_is_from": "the Materials Project"}, {"formula": "TaS2", "space_group": "P6_3/mmc", "share_of_atoms": 0.067, "formation_energy_eV_per_atom": -1.209, "structure_is_from": "the Materials Project"}], "energy_above_that_mixture_meV_per_atom": -37}, "notes_on_the_results": {"notes": ["The relaxed crystal is itself among the listed phases, one built by analogy with a form of Cs₂TaSCl₅.", "No moments survive from a start with parallel spins.", "The band gap is indirect, from Γ to the zone-boundary point k = (0, 0, 1). The least direct gap lies at Γ. Here k is in the reciprocal axes of the conventional cell."], "on_the_method": {"known_error": "On compounds with a large volume per atom in our tests, it missed measured formation enthalpies by 0.06 eV per atom and volumes by 1.7% on average. Its competing phases and elements may have used any of our builds. Put on one zero, their energies agreed within 0.13 meV per atom in nine of ten, but about one magnetic run in fifty ended in another state."}}, "run_times": {"relaxation_and_ground_state": ["The learned potential PET-MAD, first guess at the structure, which DFT may not use (9 atoms): 6 s on 4 vCPUs (AMD EPYC).", "r²SCAN+rVV10 single point, 3 runs (9 atoms): from 9 s (3×3×3 k-mesh) to 14 s (5×5×5 k-mesh) on 4 vCPUs (Intel Xeon), summing to 36 s.", "r²SCAN+rVV10 relaxation (9 atoms, 3×3×3 k-mesh, 7 steps): 20 s on 4 vCPUs (Intel Xeon).", "r²SCAN+rVV10 single point with band energies, 2 runs (9 atoms, 3×3×3 k-mesh): 11 s (bands at 6 k-points) and 21 s (bands at 43 k-points) on 4 vCPUs (Intel Xeon).", "r²SCAN+rVV10+SOC single point with band energies (9 atoms, 3×3×3 k-mesh, bands at 9 k-points): 7 s on 16 vCPUs (Intel Xeon).", "Together these used 8.1 vCPU-minutes."]}}